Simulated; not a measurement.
{"formula": "BaAu2O4", "space_group": "I4_1/a", "property": "point defect", "of": {"defect": "interstitial H"}, "method": {"name": "HSE06 supercell at one k-point, with the atoms held where r²SCAN left them after a search in PBEsol, and corrected for its size", "program": "VASP 6.6.1, with our DFT code for the band gap and the permittivities, and pydefect 0.10.1 for the correction", "known_error": "This sort of defect wasn't checked systematically, but donors' levels deeper than 0.1 eV were 0.3 eV from measured ones on average, and anion vacancies' 0.5 eV."}, "notes": ["Charges from +1 to −1 were calculated, in a supercell of 70 atoms whose images lie 10.3 Å apart. There, at one mean-value k-point, away from Γ, VASP relaxed twelve defect structures with PBEsol, and then, with r²SCAN, the best at each charge that the defect held. A relaxation stops, often at its first step in the second functional, once it is predicted to gain under 4 meV more in the first or 8 meV in the second, and that gain is counted. One that runs out of steps may have up to 50 meV left. The size correction (after Kumagai and Oba) uses a static permittivity of 9.5 to 11.4 by axis.", "Only its likeliest places were calculated, so a lower one may have been missed. Only the nearest neighbours are listed, so longer bonds may be left out.", "The remaining notes are on the crystal's structure and ground state.", "In our tests on compounds of Rh, Ir, Pd, Pt or Au with oxygen or a halogen, the gap in r²SCAN was typically 30 to 50% narrower than HSE06's, which may itself be too wide."], "caution": "Some of these results are doubtful; see the notes after them.", "structure": {"origin_choice": 2, "cell": {"a": 6.472, "c": 10.27}, "sites": [["Ba", "4a", 0, 0.25, 0.125], ["Au", "8d", 0, 0, 0.5], ["O", "16f", 0.1491, 0.0153, 0.3291]], "relaxed_in": "r²SCAN", "starting_structure": "a measured one from the Crystallography Open Database"}, "values": {"host_band_gap_eV": 3.1, "stable_charges": [1, -1], "transition_levels": [{"charges": "+1/-1", "above_valence_band_eV": 2.1, "below_conduction_band_eV": 1.0}]}, "ground_state": {"method": "r²SCAN", "program": "our DFT code", "energy_above_hull_meV_per_atom": 0, "magnetic_order": "none"}, "notes_on_the_results": {"notes": ["VASP then ran HSE06 on three of the defect's structures and on the perfect cell, with the atoms held. Those are the states that were stable in r²SCAN or might become so, and the hybrid hasn't tested any other charge. The valence-band top is the perfect cell's highest level, moved by r²SCAN's step from its k-point to the true top, and the gap of 3.1 eV is HSE06's by our DFT code. These values leave out spin–orbit coupling, which narrows the ground state's gap by 0.09 eV.", "As the Fermi level rises through the gap, the defect's charge goes from +1 to −1. (+1/−1) lies 2.10 eV above the valence-band top and 1.00 eV below the conduction-band bottom. It takes more than one electron at once (negative U), and there the charge 0 lies 0.27 eV higher.", "Counting from the valence-band top, the study from r²SCAN's energies, in the same gap, has (+1/−1) at 2.10 eV.", "At a charge of +1, it has 1 O at 0.99 Å. At a charge of −1, it has 1 O at 1.03 Å, and 2 O atoms have moved 0.6 to 0.7 Å away from it.", "HSE06 often makes so wide a gap too narrow, by a few tenths of an eV or, in the widest, by over 2 eV, so levels may lie further from one edge or both than is given, and one just inside the true gap may be missed."]}, "run_times": {"this_property": ["Our DFT code, r²SCAN single point (14 atoms, 4×4×4 k-mesh): 10 s on 4 vCPUs (AMD EPYC).", "Our DFT code, HSE06 single point with band energies (14 atoms, 4×4×4 k-mesh, bands at 2 k-points): 59 s on 16 vCPUs (AMD EPYC).", "Our DFT code, r²SCAN single point with band energies (14 atoms, 5×5×5 k-mesh, bands at 4 k-points): 13 s on 4 vCPUs (AMD EPYC).", "Our DFT code, r²SCAN DFPT Γ-point phonons, permittivity and Born charges with their ground state (14 atoms, 75 k-points, further k-points of its own for the field's response): 1.7 min on 4 vCPUs (Intel Xeon Platinum 8375C).", "pydefect, finite-size charge corrections, 14 runs: 2 to 4 s each on 4 vCPUs (AMD EPYC), summing to 33 s.", "Its runs, timed or not, include those on the perfect crystal, and the semilocal search for the defect's structures."]}}